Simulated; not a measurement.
{"formula": "FeCr2S4", "space_group": "I4_1/amd", "property": "sound speeds, the Debye temperature, and rough estimates of the thermal conductivity", "method": {"name": "Christoffel's equation for sound, starting from the crystal as relaxed in PBE+U (U = 3.5 eV on Fe and 2.8 eV on Cr)", "program": "dft", "run_in": "PBE+U", "by_quantity": ["Debye temperature, longitudinal speed of sound, transverse speed of sound: PBE+U, from the elastic constants"], "in_general": "The elastic constants, from strained cells in the ground state's own method, give the speeds and the Debye temperature. Cahill's model gives the conductivity of a glass, and Slack's formula a rough one for the crystal, with no scattering calculated and the anharmonicity guessed from Poisson's ratio. In our test on 51 measured crystals, with r²SCAN's elastic constants, Slack's was typically off by a factor of 2.6, either way. The ground state's own program gives the stresses. Our own scripts fit the elastic constants to them, and apply the published formulas."}, "values": {"longitudinal_sound_speed_of_a_polycrystal_in_km/s": 5.93, "shear_sound_speed_of_a_polycrystal_in_km/s": 3.07, "Debye_mean_of_the_sound_speeds_in_km/s": 3.43, "highest_sound_speed_in_any_direction_in_km/s": 6.14, "lowest_sound_speed_in_any_direction_in_km/s": 2.6, "acoustic_impedance_of_a_polycrystal_in_MRayl": 21.5, "Debye_temperature_from_the_elastic_constants_in_K": 384, "least_lattice_thermal_conductivity_at_300_K_by_Cahill's_model_in_W/(m_K)": 0.84, "lattice_thermal_conductivity_at_300_K_by_Slack's_formula_in_W/(m_K)": 3.1}, "structure": {"origin_choice": 2, "cell": {"a": 7.174, "c": 10.233}, "sites": [["Fe", "4a", 0, 0.75, 0.125], ["Cr", "8d", 0, 0, 0.5], ["S", "16h", 0, 0.0196, 0.2614]], "relaxed_in": "PBE+U (U = 3.5 eV on Fe and 2.8 eV on Cr)", "starting_structure": "a measured one from the Crystallography Open Database"}, "notes_on_the_results": {"notes": ["Sound, from the elastic constants by the DFT code's PBE+U: in a polycrystal 5.93 km/s lengthwise and 3.07 in shear, from a bulk modulus of 82.0 GPa, a shear modulus of 34.3 GPa and a density of 3.63 g/cm³. Its acoustic impedance is 21.5 MRayl.", "The three waves' speeds in km/s are 6.01, 3.38 and 2.60 along a; 5.73, 3.38 and 3.38 along c. Over all directions they range from 2.60 to 6.14.", "Debye temperature: 384 K, from a mean speed of 3.43 km/s, which is over the single crystal's directions and weights the slowest waves most.", "Cahill's model gives 0.84 W/(m K) at 300 K for the conductivity that its lattice would have as a glass, which is roughly the least that it could have.", "Slack's formula gives 3.1 W/(m K) at 300 K, for 14 atoms in the primitive cell and a Grüneisen parameter of 1.88, which is only guessed from Poisson's ratio, 0.32. No scattering of phonons was calculated."]}, "run_times": {"this_calculation": ["PBE+U relaxation in a fixed cell for the elastic constants, 5 runs (14 atoms, 200 k-points, spin-polarised): from 14 s to 75 s (both of those: 3 steps) on 16 vCPUs, summing to 2.8 min."]}}